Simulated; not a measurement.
{"formula": "CaSn(H2PO2)6", "space_group": "R-3", "property": "band gap under pressure", "method": {"name": "r²SCAN+rVV10, from cells of slightly less and more volume with the shape and atoms relaxed, at 0 K", "program": "dft", "known_error": "In our tests of r²SCAN on nine mostly stiff crystals without moments, the gap's dE/d ln V was on average 1.0 eV from the measured one and its dE/dP 7 meV per GPa, though a soft crystal's error per GPa can be many times that."}, "notes": ["Its molecules, chains or layers are only weakly bound to one another, so the modulus, and any slope per GPa, is rough.", "The slopes leave out spin–orbit coupling, which can change them.", "The remaining notes are on the crystal's structure and ground state.", "The gap in r²SCAN+rVV10 is typically 20 to 30% too narrow, by our tests."], "caution": "Some of these results are doubtful; see the notes after them.", "values": {"gap_slope_with_pressure_meV_per_GPa": -42.8, "gap_slope_with_log_volume_eV": 0.7, "least_direct_gap_slope_with_log_volume_eV": 0.34, "hydrostatic_bulk_modulus_GPa": 16.2}, "structure": {"cell": {"a": 11.644, "c": 9.729}, "sites": [["Ca", "3a", 0, 0, 0], ["Sn", "3b", 0, 0, 0.5], ["H", "18f", 0.0071, 0.3636, 0.9445], ["H", "18f", 0.0375, 0.5123, 0.3157], ["P", "18f", 0.0332, 0.8121, 0.7174], ["O", "18f", 0.0496, 0.8691, 0.8585], ["O", "18f", 0.0581, 0.1654, 0.3819]], "relaxed_in": "r²SCAN+rVV10", "starting_structure": "a measured one from the Crystallography Open Database"}, "ground_state": {"method": "r²SCAN+rVV10", "program": "dft", "energy_above_hull_meV_per_atom": 63, "band_gap_eV": 5.01, "band_gap_with_spin_orbit_eV": 5.02, "magnetic_order": "none"}, "notes_on_the_results": {"notes": ["With 2% less and more volume (steps of 0.02 in ln V), and the shape and atoms relaxed, the pressure changes by +0.35 and −0.30 GPa, which is a bulk modulus of 16.2 GPa. Each 1% of volume changes a by 0.41% and c by 0.18%.", "The r²SCAN+rVV10 gap changes by −13 meV when squeezed and by +15 meV when stretched, so dE/d ln V is 0.70 eV and dE/dP is −42.8 meV per GPa.", "The least direct gap changes by −6 meV when squeezed and by +8 meV when stretched, so its dE/d ln V is 0.34 eV and its dE/dP is −21.2 meV per GPa.", "A slope of under 1 eV in the volume is within the method's error, so even its sign is unsure."]}, "run_times": {"this_property": ["r²SCAN+rVV10 relaxation in a fixed cell, 7 runs (32 atoms, 100 k-points): from 10 s (1 step) to 31 s (7 steps) on 16 vCPUs (AMD EPYC), summing to 2.0 min.", "r²SCAN+rVV10 single point with band energies, 3 runs (32 atoms, 3×3×3 k-mesh): from 7 s (bands at 16 k-points) to 8 s (bands at 31 k-points) on 16 vCPUs (AMD EPYC), summing to 22 s.", "Together these used 38 vCPU-minutes."]}}